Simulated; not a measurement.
{"material": "amorphous Zr₀.₈Sr₀.₂O₁.₈ on monolayer MoS₂", "family": "amorphous insulators on monolayer channels", "design": {"channel": "MoS2", "host": "Zr", "guest": "Sr", "share": 0.2, "nitrogen": 0}, "what": "one periodic stack of amorphous Zr₀.₈Sr₀.₂O₁.₈ and monolayer MoS₂, with two interfaces", "formula": "Mo12Sr8Zr32H8O76S24", "method": "A stack is periodic, with one perfect trigonal prismatic sheet of 12 formula units between the two faces of a film of the insulator. The film was melted and quenched alone by the learned potential PET-MAD, with every mass set to 25 u, and four hydrogens on each face, which extra anions balance (two H₂O in an oxide). Restraints kept it within 21 Å, the anions apart, and each hydrogen on an anion near its face. That potential, with D3's dispersion, laid the sheet on the film and set the stack's height. Then r²SCAN+rVV10 relaxed its atoms for up to about eight steps at Γ, and r²SCAN at one other k-point lined up the sheet and the film's middle by the potentials at their atoms. The insulator's edges are medians over 6 cells of the glass alone, which PET-MAD quenched and r²SCAN relaxed. They are from PBE0 with 1/ε∞ of exact exchange, in one snapshot of PET-MAD's zero-point and 300 K vibrations. The sheet is cut from the 2H crystal, as r²SCAN+rVV10 relaxes that. Its edges are the free sheet's in HSE06, each moved as spin–orbit coupling moves r²SCAN's. The code is our DFT code, but for the crystal, the spin–orbit shifts and the glass's ε∞, which are VASP's.", "check_against_measurements": {"summary": "This method failed its check, against 20 barriers for holes by photoemission on MoS₂ and WS₂ of one or more layers. A change of insulator was 1.31 eV off (root mean square), where 0.5 was allowed and predicting no change gives 1.28. The values were 1.0 eV off, and the worst, one each of TiO₂ and ZnO, 2.5 eV. Three changes of channel on silica were 0.95 eV off, against 0.57. Six conduction edges by internal photoemission were from 0.4 eV too low to 1.4 eV too high. These figures are from before hydrogen was tethered to the anions in the melt. The channel's gap, which the barrier for electrons subtracts, is unchecked, as are the density, the permittivity and the bonds.", "properties": {}}, "caveats": ["The barriers rest on the dipoles of the film's faces, which the potential and the assumed amount of hydrogen set, and the standard errors leave that out. The potential feels no long-range field, and nothing keeps a film unpolarised. So a stack's barriers are for the film's middle, between faces whose own can differ by 2 eV. An insulator that is grown on a sheet may meet it quite differently, and its screening of the sheet's gap isn't included.", "A stack has a gap if r²SCAN gives it over 0.3 eV at its one k-point. The others are averaged in, and the mean is unsound if they are the majority.", "By our own rule, a cell is partly crystallised if its cations' strongest Bragg peak is over half a perfect crystal's. Glassy ones have 0.15 to 0.4 of it, and some lie between.", "The hybrid's gaps of these glasses can miss those of real films by about 2 eV either way. Silica's is 9.9 eV against a measured 8.9 (Afanas'ev and Stesmans, 2000).", "The quick quench leaves defects in some films, such as molecules of water, or silicon with under four anions."], "against_photoemission": "This very pair wasn't compared. In the check's ZrO₂ on monolayer MoS₂, the barrier for holes is 1.51 eV below one group's measured value. In the check's ZrO₂ on multilayer MoS₂, the barrier for holes is 0.23 eV above one group's measured value. Those two groups' measurements conflict by about 1.7 eV, once the calculated change with thickness is allowed for. This design may miss by another amount.", "this_stack": {"electron_barrier_ev": 3.086, "hole_barrier_ev": 0.652, "r2scan_gap_at_one_k_point_ev": 1.626}, "mean_of_all_stacks": {"electron_barrier_ev": 2.738, "hole_barrier_ev": 1.001, "percent_with_a_gap": 100.0}, "partly_crystallised": false, "strongest_bragg_peak_of_the_cations": 0.224, "closest_pair_across_without_hydrogen": {"atoms": "S–O", "angstrom": 3.05}, "hydrogens_on_no_anion": 0, "oxygens_with_two_or_more_hydrogens": 0, "quench_ps": 14.7, "structure_from_learned_potential": {"lattice_angstrom": [[11.0, 0.0, 0.0], [-5.5, 9.526, 0.0], [0.0, 0.0, 25.777]], "sites_fractional": [["Mo", 0.1619, 0.6677, 0.0693], ["S", 0.8296, 0.3343, 0.009], ["S", 0.83, 0.3363, 0.1296], ["Mo", 0.3284, 0.001, 0.0692], ["S", 0.9963, 0.6678, 0.0085], ["S", 0.9958, 0.6685, 0.1291], ["Mo", 0.1625, 0.1672, 0.0688], ["S", 0.8291, 0.8357, 0.0085], ["S", 0.8295, 0.8341, 0.1295], ["Mo", 0.3289, 0.5022, 0.0691], ["S", 0.9967, 0.1685, 0.01], ["S", 0.9968, 0.1684, 0.1297], ["Mo", 0.496, 0.8355, 0.0694], ["S", 0.1622, 0.5016, 0.009], ["S", 0.163, 0.5024, 0.1298], ["Mo", 0.4967, 0.3352, 0.0689], ["S", 0.1626, 0.001, 0.0085], ["S", 0.1601, 0.0005, 0.1283], ["Mo", 0.6633, 0.669, 0.0689], ["S", 0.3296, 0.335, 0.0088], ["S", 0.3283, 0.3342, 0.1285], ["Mo", 0.8289, 0.0007, 0.0697], ["S", 0.4961, 0.6693, 0.0088], ["S", 0.4959, 0.6699, 0.1288], ["Mo", 0.6633, 0.1683, 0.0696], ["S", 0.3292, 0.8346, 0.0092], ["S", 0.3286, 0.8344, 0.1296], ["Mo", 0.8305, 0.5019, 0.0689], ["S", 0.4965, 0.1679, 0.0091], ["S", 0.4959, 0.1688, 0.1296], ["Mo", 0.9949, 0.8338, 0.0685], ["S", 0.6635, 0.5019, 0.0086], ["S", 0.664, 0.502, 0.1289], ["Mo", 0.9964, 0.3354, 0.0697], ["S", 0.6622, 0.0013, 0.0095], ["S", 0.6623, 0.0016, 0.1299], ["Zr", 0.0883, 0.602, 0.6446], ["O", 0.763, 0.9643, 0.7122], ["O", 0.5932, 0.8404, 0.383], ["Zr", 0.5139, 0.4993, 0.5065], ["Zr", 0.7776, 0.6392, 0.6], ["O", 0.5924, 0.7986, 0.2771], ["O", 0.8637, 0.0492, 0.5645], ["O", 0.3528, 0.9221, 0.3472], ["O", 0.4576, 0.8893, 0.5282], ["O", 0.2198, 0.9851, 0.6693], ["O", 0.5066, 0.2613, 0.3239], ["Zr", 0.5055, 0.305, 0.6082], ["O", 0.4134, 0.1906, 0.4187], ["O", 0.1721, 0.5478, 0.7616], ["O", 0.3973, 0.7998, 0.8151], ["Sr", 0.7777, 0.4417, 0.476], ["O", 0.0978, 0.0555, 0.7349], ["O", 0.6541, 0.7867, 0.5732], ["O", 0.7266, 0.2123, 0.5199], ["O", 0.6327, 0.0703, 0.3161], ["Zr", 0.6465, 0.6801, 0.3937], ["Zr", 0.4052, 0.9895, 0.6617], ["O", 0.0795, 0.4036, 0.3643], ["O", 0.2867, 0.7081, 0.4499], ["Zr", 0.5043, 0.0999, 0.3687], ["Zr", 0.0857, 0.243, 0.3417], ["O", 0.2102, 0.2525, 0.4026], ["O", 0.0219, 0.6414, 0.8203], ["O", 0.7342, 0.2825, 0.4026], ["O", 0.5888, 0.0812, 0.7096], ["O", 0.5453, 0.8812, 0.6451], ["Zr", 0.8037, 0.8579, 0.5079], ["O", 0.2988, 0.0533, 0.5207], ["Sr", 0.2016, 0.4464, 0.456], ["O", 0.3369, 0.35, 0.7628], ["Sr", 0.3859, 0.2536, 0.2427], ["O", 0.569, 0.6943, 0.4719], ["Zr", 0.9621, 0.1389, 0.7181], ["Zr", 0.9856, 0.8434, 0.3785], ["O", 0.1487, 0.3005, 0.6874], ["Sr", 0.6559, 0.5734, 0.7325], ["Zr", 0.907, 0.2718, 0.5646], ["Zr", 0.0704, 0.0792, 0.5743], ["O", 0.9736, 0.6982, 0.6266], ["Zr", 0.5103, 0.1098, 0.5165], ["O", 0.0997, 0.0224, 0.3311], ["O", 0.1965, 0.9317, 0.8036], ["O", 0.279, 0.2174, 0.6112], ["O", 0.9445, 0.858, 0.5632], ["O", 0.5435, 0.0386, 0.4424], ["Zr", 0.7346, 0.9597, 0.3219], ["O", 0.509, 0.1151, 0.5968], ["O", 0.9243, 0.1248, 0.2805], ["Zr", 0.2917, 0.4194, 0.6068], ["O", 0.3003, 0.6453, 0.2829], ["O", 0.7554, 0.4176, 0.7455], ["O", 0.501, 0.6777, 0.7405], ["Zr", 0.95, 0.4622, 0.7699], ["O", 0.0776, 0.7118, 0.7158], ["O", 0.837, 0.7805, 0.4387], ["O", 0.9548, 0.4392, 0.6845], ["O", 0.8372, 0.0935, 0.9039], ["O", 0.001, 0.4847, 0.577], ["O", 0.4153, 0.4297, 0.6718], ["O", 0.9018, 0.3604, 0.8374], ["Zr", 0.7556, 0.9381, 0.6306], ["O", 0.5554, 0.3175, 0.5278], ["Zr", 0.8324, 0.157, 0.8318], ["O", 0.36, 0.8466, 0.7201], ["O", 0.9618, 0.3083, 0.4814], ["O", 0.2944, 0.3479, 0.307], ["O", 0.9764, 0.0219, 0.6493], ["O", 0.7073, 0.4332, 0.6343], ["O", 0.7786, 0.7548, 0.66], ["Zr", 0.2175, 0.7733, 0.7797], ["O", 0.6045, 0.538, 0.3333], ["Zr", 0.8031, 0.163, 0.44], ["O", 0.9441, 0.9042, 0.8778], ["O", 0.0387, 0.0607, 0.4964], ["O", 0.8156, 0.1815, 0.6369], ["Zr", 0.226, 0.1209, 0.4592], ["O", 0.0999, 0.2847, 0.5744], ["Zr", 0.4944, 0.8301, 0.4526], ["O", 0.9648, 0.6617, 0.3604], ["Zr", 0.4277, 0.3593, 0.3733], ["O", 0.8662, 0.2432, 0.7478], ["O", 0.134, 0.9172, 0.4347], ["O", 0.888, 0.1068, 0.38], ["Sr", 0.17, 0.8038, 0.5167], ["O", 0.2749, 0.7975, 0.6085], ["O", 0.3258, 0.3342, 0.4956], ["Sr", 0.1923, 0.6681, 0.3604], ["O", 0.3547, 0.5672, 0.5471], ["O", 0.283, 0.0033, 0.2406], ["Zr", 0.0064, 0.8491, 0.688], ["O", 0.7447, 0.6178, 0.5234], ["Zr", 0.2859, 0.2142, 0.7022], ["O", 0.6496, 0.0054, 0.8087], ["O", 0.5213, 0.4924, 0.5858], ["O", 0.7264, 0.97, 0.4738], ["O", 0.4771, 0.5051, 0.2289], ["O", 0.8055, 0.8208, 0.3431], ["Zr", 0.5616, 0.8934, 0.7455], ["O", 0.5905, 0.4804, 0.432], ["Zr", 0.0202, 0.9427, 0.8071], ["O", 0.9673, 0.105, 0.7994], ["Zr", 0.4387, 0.5914, 0.2948], ["O", 0.2773, 0.5738, 0.6477], ["Sr", 0.4242, 0.8912, 0.2596], ["O", 0.47, 0.2133, 0.6825], ["Zr", 0.734, 0.2788, 0.6883], ["Sr", 0.7671, 0.4389, 0.3311], ["Zr", 0.4289, 0.7542, 0.587], ["O", 0.8987, 0.7932, 0.7569], ["Zr", 0.3145, 0.504, 0.7285], ["O", 0.4154, 0.5548, 0.3789], ["H", 0.9381, 0.1279, 0.2436], ["H", 0.1452, 0.008, 0.3012], ["H", 0.2265, 0.9605, 0.2103], ["H", 0.5463, 0.5741, 0.2061], ["H", 0.894, 0.1503, 0.9322], ["H", 0.0084, 0.6077, 0.8555], ["H", 0.4531, 0.8643, 0.842], ["H", 0.8994, 0.9475, 0.8966]]}, "structure_after_r2scan": {"lattice_angstrom": [[11.0, 0.0, 0.0], [-5.5, 9.526, 0.0], [0.0, 0.0, 25.777]], "sites_fractional": [["Mo", 0.1578, 0.6806, 0.0681], ["S", 0.8252, 0.3468, 0.0075], ["S", 0.8245, 0.3481, 0.1289], ["Mo", 0.3241, 0.014, 0.068], ["S", 0.9914, 0.6805, 0.007], ["S", 0.9908, 0.6811, 0.1283], ["Mo", 0.1582, 0.1803, 0.0678], ["S", 0.8237, 0.8481, 0.0071], ["S", 0.8244, 0.8469, 0.1286], ["Mo", 0.3244, 0.5143, 0.0684], ["S", 0.9919, 0.1816, 0.0089], ["S", 0.9916, 0.1804, 0.1289], ["Mo", 0.4914, 0.8479, 0.068], ["S", 0.1577, 0.5139, 0.0077], ["S", 0.1584, 0.515, 0.1292], ["Mo", 0.4914, 0.3477, 0.0679], ["S", 0.1578, 0.0139, 0.0069], ["S", 0.1565, 0.0132, 0.1279], ["Mo", 0.6577, 0.6811, 0.0679], ["S", 0.3247, 0.3479, 0.0074], ["S", 0.3235, 0.3462, 0.1283], ["Mo", 0.8238, 0.0136, 0.0684], ["S", 0.4907, 0.6808, 0.0074], ["S", 0.4911, 0.6817, 0.1285], ["Mo", 0.6584, 0.1808, 0.0682], ["S", 0.3245, 0.8475, 0.0074], ["S", 0.3244, 0.8476, 0.1286], ["Mo", 0.8249, 0.514, 0.0677], ["S", 0.4916, 0.1807, 0.0075], ["S", 0.4911, 0.1807, 0.1286], ["Mo", 0.9904, 0.8472, 0.0674], ["S", 0.658, 0.5143, 0.0072], ["S", 0.6589, 0.5142, 0.1281], ["Mo", 0.9916, 0.3483, 0.0688], ["S", 0.658, 0.0142, 0.0075], ["S", 0.6575, 0.014, 0.1291], ["Zr", 0.0897, 0.5972, 0.6447], ["O", 0.7652, 0.9613, 0.7125], ["O", 0.5943, 0.8385, 0.3836], ["Zr", 0.5137, 0.4946, 0.5072], ["Zr", 0.7776, 0.6358, 0.6], ["O", 0.5897, 0.7924, 0.2775], ["O", 0.8639, 0.0451, 0.5644], ["O", 0.3499, 0.9228, 0.3457], ["O", 0.4584, 0.8841, 0.5289], ["O", 0.2206, 0.9799, 0.6694], ["O", 0.5087, 0.2587, 0.3236], ["Zr", 0.5074, 0.3013, 0.6084], ["O", 0.412, 0.1861, 0.4173], ["O", 0.1736, 0.5442, 0.7618], ["O", 0.3968, 0.7939, 0.8163], ["Sr", 0.7773, 0.439, 0.4758], ["O", 0.0998, 0.0526, 0.7349], ["O", 0.6533, 0.782, 0.5737], ["O", 0.7283, 0.2095, 0.5198], ["O", 0.6318, 0.0656, 0.3158], ["Zr", 0.6443, 0.6752, 0.3931], ["Zr", 0.4069, 0.985, 0.6618], ["O", 0.0788, 0.4006, 0.364], ["O", 0.2866, 0.7046, 0.4504], ["Zr", 0.5057, 0.0975, 0.3691], ["Zr", 0.0833, 0.2384, 0.3425], ["O", 0.211, 0.2504, 0.4025], ["O", 0.0217, 0.637, 0.8202], ["O", 0.7331, 0.2767, 0.4027], ["O", 0.5901, 0.0773, 0.7097], ["O", 0.5465, 0.8777, 0.6457], ["Zr", 0.8039, 0.8538, 0.5084], ["O", 0.3014, 0.0497, 0.5201], ["Sr", 0.2032, 0.4438, 0.457], ["O", 0.3365, 0.3464, 0.7635], ["Sr", 0.3929, 0.2577, 0.2435], ["O", 0.5654, 0.6871, 0.4715], ["Zr", 0.9645, 0.1366, 0.7178], ["Zr", 0.9829, 0.8382, 0.3796], ["O", 0.1511, 0.2977, 0.6871], ["Sr", 0.6618, 0.5749, 0.7336], ["Zr", 0.9077, 0.2659, 0.5648], ["Zr", 0.0723, 0.0759, 0.5747], ["O", 0.9737, 0.6921, 0.6272], ["Zr", 0.5119, 0.1047, 0.5177], ["O", 0.0969, 0.0161, 0.3312], ["O", 0.1994, 0.9279, 0.804], ["O", 0.2815, 0.2132, 0.6114], ["O", 0.9418, 0.8523, 0.5648], ["O", 0.542, 0.0339, 0.4428], ["Zr", 0.7337, 0.9543, 0.3223], ["O", 0.5111, 0.111, 0.5972], ["O", 0.9241, 0.1176, 0.2801], ["Zr", 0.2924, 0.4142, 0.6077], ["O", 0.2973, 0.643, 0.2827], ["O", 0.7558, 0.4136, 0.7459], ["O", 0.5033, 0.6745, 0.7408], ["Zr", 0.951, 0.4578, 0.7699], ["O", 0.0795, 0.7077, 0.716], ["O", 0.8347, 0.7772, 0.4385], ["O", 0.9553, 0.4348, 0.6854], ["O", 0.8436, 0.0916, 0.9044], ["O", 0.0025, 0.4791, 0.5777], ["O", 0.4173, 0.4253, 0.6726], ["O", 0.9042, 0.3571, 0.8384], ["Zr", 0.7572, 0.9344, 0.6309], ["O", 0.5561, 0.3136, 0.5277], ["Zr", 0.8334, 0.1537, 0.8309], ["O", 0.3623, 0.8425, 0.7205], ["O", 0.9634, 0.3024, 0.4813], ["O", 0.2939, 0.3441, 0.3059], ["O", 0.9783, 0.0196, 0.6493], ["O", 0.7088, 0.4288, 0.6343], ["O", 0.7804, 0.752, 0.66], ["Zr", 0.2194, 0.7686, 0.7796], ["O", 0.6021, 0.5338, 0.3323], ["Zr", 0.8027, 0.1585, 0.4409], ["O", 0.9472, 0.904, 0.8781], ["O", 0.0396, 0.054, 0.497], ["O", 0.8184, 0.1781, 0.6377], ["Zr", 0.2273, 0.1169, 0.4591], ["O", 0.1017, 0.2799, 0.5747], ["Zr", 0.4953, 0.8259, 0.4536], ["O", 0.9632, 0.6563, 0.3627], ["Zr", 0.4284, 0.3564, 0.3733], ["O", 0.8661, 0.2386, 0.7484], ["O", 0.1344, 0.9122, 0.4347], ["O", 0.8869, 0.102, 0.3802], ["Sr", 0.1713, 0.7984, 0.5166], ["O", 0.2753, 0.792, 0.6091], ["O", 0.3266, 0.3288, 0.4953], ["Sr", 0.1922, 0.6661, 0.3617], ["O", 0.3556, 0.5618, 0.5477], ["O", 0.2976, 0.0112, 0.2333], ["Zr", 0.0094, 0.845, 0.6874], ["O", 0.7445, 0.6147, 0.5232], ["Zr", 0.2895, 0.2117, 0.703], ["O", 0.6493, 0.0012, 0.8097], ["O", 0.5228, 0.4886, 0.5865], ["O", 0.7259, 0.9652, 0.4743], ["O", 0.4795, 0.5084, 0.2264], ["O", 0.8042, 0.8152, 0.3426], ["Zr", 0.5639, 0.8904, 0.7454], ["O", 0.5886, 0.4757, 0.4311], ["Zr", 0.0244, 0.9408, 0.8067], ["O", 0.9696, 0.1029, 0.7994], ["Zr", 0.4329, 0.5854, 0.2949], ["O", 0.2799, 0.57, 0.6485], ["Sr", 0.4257, 0.8896, 0.2612], ["O", 0.4718, 0.2091, 0.6825], ["Zr", 0.7345, 0.2759, 0.6885], ["Sr", 0.7692, 0.4355, 0.3316], ["Zr", 0.4308, 0.7485, 0.5879], ["O", 0.9024, 0.7911, 0.757], ["Zr", 0.3166, 0.5008, 0.7289], ["O", 0.4141, 0.5533, 0.3775], ["H", 0.9501, 0.0988, 0.2467], ["H", 0.1763, 0.0157, 0.3151], ["H", 0.2054, 0.9508, 0.2194], ["H", 0.5638, 0.5851, 0.212], ["H", 0.9204, 0.1556, 0.9261], ["H", 0.0084, 0.6029, 0.8553], ["H", 0.4583, 0.863, 0.8411], ["H", 0.9013, 0.9503, 0.8943]]}, "definitions": "The barrier for holes is the channel's valence edge less the insulator's, and that for electrons is the insulator's conduction edge less the channel's. By our own rule, the glass's valence edge passes over one filled level for every 20 anions, which in oxides usually puts it 0.2 to 0.7 eV under the highest, and with nitrogen can put it further. Its conduction edge passes over up to as many empty levels that are spread over fewer than ten atoms.", "run_times": ["r²SCAN and HSE06 on the channel in our DFT code, 2 runs (3 to 12 atoms): 8 to 30 s each on 16 vCPUs (AMD EPYC, Intel Xeon).", "melt, quench and vibrations of the glass with PET-MAD, 6 runs (98 atoms): 1,783 to 4,442 s each on 4 vCPUs (AMD EPYC).", "r²SCAN relaxation of the glass in our DFT code, 6 runs (98 atoms): 86 to 854 s each on 16 vCPUs (AMD EPYC).", "levels of the glass in our DFT code, once with HSE06 and twice with dielectric-dependent PBE0, 6 runs (98 atoms): 192 to 297 s each on 16 vCPUs (AMD EPYC, Intel Xeon).", "melt and quench of the film with PET-MAD, 16 runs (124 atoms): 1,060 to 4,736 s each on 4 vCPUs (AMD EPYC, Intel Xeon).", "relaxation of the sheet on the film with PET-MAD and D3, 16 runs (160 atoms): 455 to 1,430 s each on 4 vCPUs (AMD EPYC, Intel Xeon).", "r²SCAN+rVV10 relaxation of the stack in our DFT code, 16 runs (160 atoms): 55 to 274 s each on 16 vCPUs (AMD EPYC, Intel Xeon)."]}